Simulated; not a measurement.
{"formula": "YCuO2", "space_group": "R-3m", "property": "point defect", "of": {"defect": "interstitial Cu"}, "method": {"name": "DD-RSH-CAM supercell at one k-point, with the atoms held where r²SCAN left them after a search in PBEsol, and corrected for its size", "program": "VASP 6.6.1, with our DFT code for the band gap and the permittivities, and pydefect 0.10.1 for the correction", "known_error": "This sort of defect wasn't checked systematically, but donors' levels deeper than 0.1 eV were 0.4 eV from measured ones on average, and anion vacancies' 0.2 eV."}, "notes": ["Charges from +3 to −1 were calculated, in a supercell of 64 atoms whose images lie 9.9 Å apart. There, at one mean-value k-point, away from Γ, VASP relaxed ten defect structures with PBEsol, and then, with r²SCAN, the best at each charge that the defect held. A relaxation stops, often at its first step in the second functional, once it is predicted to gain under 4 meV more in the first or 8 meV in the second, and that gain is counted. One that runs out of steps may have up to 50 meV left. The size correction (after Kumagai and Oba) uses a static permittivity of 7.7 to 11.7 by axis.", "Where Cu has a partly filled d or f shell, its levels are less sure, since its structures and spins are r²SCAN's, and a hybrid too can misplace such a shell.", "Each charge's spin was chosen in PBEsol, at a k-point that splits degenerate levels, so a higher one may be the true one. Only its likeliest places were calculated, so a lower one may have been missed. Only the nearest neighbours are listed, so longer bonds may be left out.", "The remaining notes are on the crystal's structure and ground state.", "r²SCAN binds monovalent Cu in oxides too weakly against divalent Cu and the metal, by about 0.1 eV for each Cu atom in our test against measurement. So it makes Cu₂O unstable against CuO and Cu, though the real one is stable.", "r²SCAN puts Cu's and Ag's filled d levels too high, so such a compound's gap is typically 0.8 to 1.5 eV too narrow, and can close."], "caution": "Some of these results are doubtful; see the notes after them.", "values": {"host_band_gap_eV": 4.99, "stable_charges": [1, 0, -1], "transition_levels": [{"charges": "+1/0", "above_valence_band_eV": 3.36, "below_conduction_band_eV": 1.64}, {"charges": "0/-1", "above_valence_band_eV": 4.23, "below_conduction_band_eV": 0.76}]}, "structure": {"cell": {"a": 3.533, "c": 17}, "sites": [["Y", "3a", 0, 0, 0], ["Cu", "3b", 0, 0, 0.5], ["O", "6c", 0, 0, 0.3936]], "relaxed_in": "r²SCAN", "starting_structure": "a calculated one from the Materials Project"}, "ground_state": {"method": "r²SCAN", "program": "our DFT code", "energy_above_hull_meV_per_atom": 21, "magnetic_order": "none"}, "notes_on_the_results": {"notes": ["VASP then ran DD-RSH-CAM on three of the defect's structures and on the perfect cell, with the atoms held. Those are the states that were stable in r²SCAN or might become so, and the hybrid hasn't tested any other charge. The valence-band top is the perfect cell's highest level, moved by r²SCAN's step from its k-point to the true top, and the gap of 5.0 eV is DD-RSH-CAM's by our DFT code. DD-RSH-CAM's share of exact exchange falls from 100% at short range to 22% at long range, which is the inverse of the crystal's electronic permittivity, and is half way between at 0.4 Å. In our tests DD-RSH-CAM gives Cu₂O its measured gap, but makes those of CuCl, CuBr and CuI 0.5 to 0.8 eV too wide.", "As the Fermi level rises through the gap, the defect's charge goes from +1 to 0, then −1. (+1/0) lies 3.36 eV above the valence-band top and 1.64 eV below the conduction-band bottom. (0/−1) lies 4.23 eV above the valence-band top and 0.76 eV below the conduction-band bottom.", "Counting from the valence-band top, the study from r²SCAN's energies, in HSE06's gap of 3.9 eV, has (+1/0) at 2.51 eV; (0/−1) at 2.85 eV. That puts (+1/0) 1.40 eV and (0/−1) 1.06 eV below HSE06's conduction-band bottom.", "At a charge of +1, it has 3 O at 2.16 to 2.20 Å and 3 Cu at 2.38 Å. At a charge of 0, with one unpaired electron and 66% of the atoms' spin on four Cu, it has 3 Cu at 2.36 Å, 3 O at 2.48 to 2.54 Å and 4 Y at 3.01 to 3.15 Å. At a charge of −1, it has 3 Cu at 2.39 Å, 3 O at 2.68 to 2.77 Å and 4 Y at 2.81 to 3.16 Å.", "Another form of this crystal is 1 meV per atom lower, so this one may be unstable to a distortion that this supercell can't hold."]}, "run_times": {"this_property": ["Our DFT code, r²SCAN DFPT permittivity and Born charges with their ground state (4 atoms, 256 k-points, further k-points of its own for the field's response): 34 s on 4 vCPUs (AMD EPYC 7R43).", "Our DFT code, RPA@r²SCAN dielectric matrix at one q-point with its ground state (4 atoms, 16 k-points, 550 empty bands, 150 eV screening cutoff): 4 s on 4 vCPUs (AMD EPYC).", "Our DFT code, DD-RSH-CAM single point (4 atoms, 196 k-points): 12 s on 16 vCPUs (AMD EPYC).", "Our DFT code, DD-RSH-CAM's screened stand-in single point with band energies (4 atoms, 196 k-points, bands at 3 k-points): 25 s on 16 vCPUs (AMD EPYC).", "Our DFT code, r²SCAN single point (4 atoms, 196 k-points): 4 s on 4 vCPUs (AMD EPYC).", "Our DFT code, HSE06 single point with band energies, 2 runs (4 atoms, 196 k-points): 15 s (bands at 1 k-point) and 17 s (bands at 3 k-points) on 16 vCPUs (AMD EPYC).", "Our DFT code, r²SCAN single point with band energies (4 atoms, 320 k-points, bands at 4 k-points): 4 s on 4 vCPUs (AMD EPYC).", "Our DFT code, r²SCAN DFPT Γ-point phonons, permittivity and Born charges with their ground state (4 atoms, 256 k-points, further k-points of its own for the field's response): 19 s on 4 vCPUs (AMD EPYC).", "pydefect, finite-size charge corrections, 12 runs: 2 to 3 s each on 4 vCPUs (AMD EPYC), summing to 35 s.", "Its runs, timed or not, include those on the perfect crystal, and the semilocal search for the defect's structures."]}}